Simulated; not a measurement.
{"formula": "Y2InN", "space_group": "Cmcm", "property": "relaxed structure and formation energy", "method": {"name": "r²SCAN", "program": "dft", "known_error": "On compounds other than oxides and halides in our tests, it missed measured formation enthalpies by 0.06 eV per atom and volumes by 1.6% on average. Its competing phases and elements may have used one too. Put on one zero, their energies agreed within 0.13 meV per atom in nine of ten, but about one magnetic run in fifty ended in another state."}, "notes": ["A learned potential took the relaxation's first steps, and DFT finished it. No distortion of lower symmetry was looked for, except any that an order of spins or orbitals brings, so the crystal may be unstable against one.", "The hull is built from a list of measured and predicted phases of these elements, in the same method. Most of those were relaxed by a learned potential and then loosely by DFT, which in a few left the potential's cell as it was.", "In our tests the cohesive energies of 22 transition metals missed by 0.4 eV per atom on average, and a compound carries its elements' errors in proportion.", "The states at the Fermi level are averaged over about 0.1 eV.", "A label such as Y1 counts that element's sites, in the structure's order.", "The formation energy is relative to hcp Y (ferromagnetic in r²SCAN, unlike the real metal; the moments lower it by about 40 meV per atom), tetragonal In and N₂ molecules.", "Our list of phases has no other structure of this formula, so none was compared.", "r²SCAN can give a metal moments that are too large, or that the real one lacks, and can choose the wrong order."], "caution": "Some of these results are doubtful; see the notes after them.", "structure": {"cell": {"a": 3.535, "b": 19.253, "c": 4.822}, "sites": [["Y", "4c", 0, 0.114, 0.25], ["Y", "4c", 0, 0.288, 0.25], ["In", "4c", 0, 0.4573, 0.25], ["N", "4c", 0, 0.7007, 0.25]], "relaxed_in": "r²SCAN", "before_relaxation": {"source": "a calculated one from the Alexandria database", "space_group": "Cmcm", "cell": {"a": 3.539, "b": 19.325, "c": 4.867}, "sites": [["Y", "4c", 0, 0.1146, 0.25], ["Y", "4c", 0, 0.2879, 0.25], ["In", "4c", 0, 0.4563, 0.25], ["N", "4c", 0, 0.7006, 0.25]]}}, "values": {"formation_energy_eV_per_atom": -1.222, "energy_above_hull_meV_per_atom": 76, "cohesive_energy_eV_per_atom": 5.08, "band_gap_eV": 0.0, "states_at_fermi_level_per_eV_per_atom": 0.31, "unenhanced_sommerfeld_coefficient_mJ_per_K2_per_mol_of_atoms": 0.73, "density_g_per_cm3": 6.21, "volume_Å3_per_atom": 20.51, "magnetic_order": "ferromagnetic", "kind_of_order_is_decided_in_this_method": false, "net_moment_μB_per_formula_unit": 0.61, "dimensions_of_bonding": 3, "is_polar": false, "nearest_neighbours_Å": {"Y–N": 2.42, "In–In": 2.92}, "neighbours": {"Y1": "2 N at 2.43 Å (93° apart), 6 In (4 at 3.29 and 2 at 3.50 Å) and 7 Y (1 at 3.35 and 6 at 3.53 Å)", "Y2": "4 N (2 at 2.42 and 2 at 2.44 Å), 1 In at 3.26 Å and 11 Y (4 at 3.33, 1 at 3.35 and 6 at 3.53 Å)", "In": "4 In (2 at 2.92 and 2 at 3.53 Å) and 7 Y (1 at 3.26, 4 at 3.29 and 2 at 3.50 Å)", "N": "6 Y (2 at 2.42, 2 at 2.43 and 2 at 2.44 Å) [NY₆ octahedron, angles 86 to 94°]"}, "lowest_mixture_of_other_formulas": [{"formula": "YN", "space_group": "Fm-3m", "share_of_atoms": 0.357, "formation_energy_eV_per_atom": -1.959, "structure_is_from": "the Materials Project"}, {"formula": "Y3InN", "space_group": "Pm-3m", "share_of_atoms": 0.357, "formation_energy_eV_per_atom": -1.178, "structure_is_by_analogy": true}, {"formula": "Y3In5", "space_group": "Pnma", "share_of_atoms": 0.286, "formation_energy_eV_per_atom": -0.621, "structure_is_from": "the Materials Project"}], "energy_above_that_mixture_meV_per_atom": 76}, "notes_on_the_results": {"notes": ["The magnetic order is undecided, since a rougher run with opposed spins, which are slight within the atomic spheres, ended near or below parallel spins and wasn't followed up."]}, "run_times": {"relaxation_and_ground_state": ["The learned potential PET-MAD, first guess at the structure, which DFT may not use (8 atoms): 20 s on 4 vCPUs (AMD EPYC).", "r²SCAN single point, 9 runs (8 atoms): from 11 s (200 k-points, light settings) to 26 s (200 k-points, spin-polarised, light settings) on 4 vCPUs (AMD EPYC), summing to 2.9 min.", "r²SCAN single point, 4 runs (spin-polarised): from 12 s (16 atoms, 100 k-points, light settings) to 40 s (16 atoms, 144 k-points, light settings) on 16 vCPUs (AMD EPYC), summing to 99 s.", "r²SCAN relaxation, 2 runs (8 atoms, 6 steps): 11 s (336 k-points) and 15 s (288 k-points, spin-polarised) on 16 vCPUs (AMD EPYC).", "r²SCAN single point with band energies (8 atoms, 560 k-points, bands at 239 k-points, spin-polarised): 18 s on 16 vCPUs (AMD EPYC).", "Together these used 51 vCPU-minutes."]}}